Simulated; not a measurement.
{"material": "amorphous Be₀.₅Hf₀.₅O₁.₂₉N₀.₁₄ on 4H-SiC", "family": "amorphous insulators on GaN and silicon carbide", "design": {"channel": "4H-SiC", "host": "Be", "guest": "Hf", "share": 0.5, "nitrogen": 0.1}, "what": "one periodic stack of amorphous Be₀.₅Hf₀.₅O₁.₂₉N₀.₁₄ and 4H-SiC(0001), with two interfaces", "formula": "Be23Hf23C120H24N8O69Si120", "method": "Quenched from the melt with the learned potential PET-MAD, and partly relaxed in r²SCAN with the channel's inner planes held. The barriers use this stack's line-up, HSE06 edges for the channel, and dielectric-dependent PBE0 edges for the vibrating glass. The channel is two mirrored halves, whose backs are capped with hydrogen and face each other across a gap.", "check_against_measurements": {"summary": "Barriers for holes were compared with 18 photoemission values from three groups, mostly of simple oxides on GaN. A change of insulator within one group's values was 0.63 eV off, against 1.03 eV for predicting no change, but among the metal oxides alone it was hardly better than predicting no change. Barriers for electrons failed the same check (1.6 eV off, no better than no change), and oxynitrides, the interface's own dipole and the other properties are unchecked.", "properties": {"barrier for holes": {"bar": "missed, with an error in a change of 0.63 eV, where 0.5 was allowed and predicting no change gives 1.03", "least_change_taken_as_resolved": "0.65 eV"}}, "failed": {"barrier for electrons": "an error in a change of 1.63 eV, against a bar of 0.50 and 1.60 for predicting no change"}}, "known_limit": "Against 12 measured cases on GaN and SiC, ten of this method's conduction edges were within about 0.8 eV, as often high as low. MgO's was about 3 eV too low, and that of an oxide of Al and Ti 1.5 eV too high. So a change in the barrier for electrons between insulators was no better than predicting none.", "caveats": ["By our own rule, a cell is partly crystallised if its cations' strongest Bragg peak is over half a perfect crystal's. Glassy ones have 0.15 to 0.4 of it, and some lie between.", "The hybrid's gaps of these glasses can miss those of real films by about 2 eV either way. Silica's is 9.9 eV against a measured 8.9 (Afanas'ev and Stesmans, 2000), and MgO's barriers on GaN are 2.3 eV for holes and 0.1 for electrons, against a measured 1.2 and 2.8 (Supardan and colleagues, 2019)."], "against_photoemission": "This very pair wasn't compared. In the check's Al₂Hf₂O₇ on 4H-SiC, the insulator's conduction edge over the channel's valence edge is 0.24 eV below one group's measured value, and the barrier for holes is 1.01 eV above one group's measured value. In the check's HfO₂ on 4H-SiC, the insulator's conduction edge over the channel's valence edge is 0.23 eV above one group's measured value, and the barrier for holes is 0.57 eV above one group's measured value. Nitrogen moves the valence edge, and this design may miss by another amount.", "quench_ps": 13.8, "partly_crystallised": false, "strongest_bragg_peak_of_the_cations": 0.146, "barriers_ev": {"electrons": 0.783, "holes": 1.827}, "r2scan_gap_at_one_k_point_ev": 3.117, "largest_force_left_ev_angstrom": 0.055, "structure_from_learned_potential": {"lattice_angstrom": [[9.228, 5.328, 0.0], [-9.228, 5.328, 0.0], [0.0, 0.0, 44.074]], "sites_fractional": [["Si", 0.0042, 0.512, 0.6244], ["Si", 0.1698, 0.8445, 0.6229], ["Si", 0.0032, 0.0079, 0.6227], ["Si", 0.1673, 0.3376, 0.6201], ["Si", 0.3394, 0.6741, 0.6225], ["Si", 0.3389, 0.1809, 0.6245], ["Si", 0.5018, 0.5085, 0.6187], ["Si", 0.6731, 0.8428, 0.62], ["Si", 0.502, 0.0061, 0.6236], ["Si", 0.6731, 0.3375, 0.6203], ["Si", 0.835, 0.6711, 0.6203], ["Si", 0.8403, 0.176, 0.6241], ["C", 0.1716, 0.6756, 0.6095], ["C", 0.3366, 0.01, 0.6093], ["C", 0.1707, 0.1721, 0.6075], ["C", 0.3332, 0.5063, 0.6067], ["C", 0.5027, 0.8399, 0.6078], ["C", 0.5052, 0.3405, 0.6076], ["C", 0.6706, 0.6737, 0.6064], ["C", 0.8391, 0.01, 0.6075], ["C", 0.6698, 0.1689, 0.6082], ["C", 0.8384, 0.5059, 0.6071], ["C", 0.0018, 0.8391, 0.6079], ["C", 0.0024, 0.3438, 0.6085], ["Si", 0.1673, 0.6679, 0.5655], ["Si", 0.3338, 0.002, 0.5656], ["Si", 0.1674, 0.167, 0.5649], ["Si", 0.3327, 0.5012, 0.5642], ["Si", 0.5, 0.8347, 0.5648], ["Si", 0.5003, 0.3336, 0.5647], ["Si", 0.6677, 0.6678, 0.564], ["Si", 0.8347, 0.0024, 0.5649], ["Si", 0.6671, 0.1663, 0.5651], ["Si", 0.8347, 0.5007, 0.5645], ["Si", 0.0005, 0.8345, 0.5649], ["Si", 0.9998, 0.3354, 0.5652], ["C", 0.1667, 0.5, 0.5505], ["C", 0.3333, 0.8333, 0.5505], ["C", 0.1667, 1.0, 0.5505], ["C", 0.3333, 0.3333, 0.5505], ["C", 0.5, 0.6667, 0.5505], ["C", 0.5, 0.1667, 0.5505], ["C", 0.6667, 0.5, 0.5505], ["C", 0.8333, 0.8333, 0.5505], ["C", 0.6667, 1.0, 0.5505], ["C", 0.8333, 0.3333, 0.5505], ["C", 0.0, 0.6667, 0.5505], ["C", 0.0, 0.1667, 0.5505], ["Si", 0.1667, 0.5, 0.5075], ["Si", 0.3333, 0.8333, 0.5075], ["Si", 0.1667, 1.0, 0.5075], ["Si", 0.3333, 0.3333, 0.5075], ["Si", 0.5, 0.6667, 0.5075], ["Si", 0.5, 0.1667, 0.5075], ["Si", 0.6667, 0.5, 0.5075], ["Si", 0.8333, 0.8333, 0.5075], ["Si", 0.6667, 1.0, 0.5075], ["Si", 0.8333, 0.3333, 0.5075], ["Si", 0.0, 0.6667, 0.5075], ["Si", 0.0, 0.1667, 0.5075], ["C", 0.1667, 0.6667, 0.4932], ["C", 0.3333, 0.0, 0.4932], ["C", 0.1667, 0.1667, 0.4932], ["C", 0.3333, 0.5, 0.4932], ["C", 0.5, 0.8333, 0.4932], ["C", 0.5, 0.3333, 0.4932], ["C", 0.6667, 0.6667, 0.4932], ["C", 0.8333, 0.0, 0.4932], ["C", 0.6667, 0.1667, 0.4932], ["C", 0.8333, 0.5, 0.4932], ["C", 0.0, 0.8333, 0.4932], ["C", 0.0, 0.3333, 0.4932], ["Si", 0.1667, 0.6667, 0.4504], ["Si", 0.3333, 0.0, 0.4504], ["Si", 0.1667, 0.1667, 0.4504], ["Si", 0.3333, 0.5, 0.4504], ["Si", 0.5, 0.8333, 0.4504], ["Si", 0.5, 0.3333, 0.4504], ["Si", 0.6667, 0.6667, 0.4504], ["Si", 0.8333, 0.0, 0.4504], ["Si", 0.6667, 0.1667, 0.4504], ["Si", 0.8333, 0.5, 0.4504], ["Si", 0.0, 0.8333, 0.4504], ["Si", 0.0, 0.3333, 0.4504], ["C", 1.0, 0.5, 0.4362], ["C", 0.1667, 0.8333, 0.4362], ["C", 0.0, 0.0, 0.4362], ["C", 0.1667, 0.3333, 0.4362], ["C", 0.3333, 0.6667, 0.4362], ["C", 0.3333, 0.1667, 0.4362], ["C", 0.5, 0.5, 0.4362], ["C", 0.6667, 0.8333, 0.4362], ["C", 0.5, 1.0, 0.4362], ["C", 0.6667, 0.3333, 0.4362], ["C", 0.8333, 0.6667, 0.4362], ["C", 0.8333, 0.1667, 0.4362], ["Si", 1.0, 0.5, 0.3933], ["Si", 0.1667, 0.8333, 0.3933], ["Si", 0.0, 0.0, 0.3933], ["Si", 0.1667, 0.3333, 0.3933], ["Si", 0.3333, 0.6667, 0.3933], ["Si", 0.3333, 0.1667, 0.3933], ["Si", 0.5, 0.5, 0.3933], ["Si", 0.6667, 0.8333, 0.3933], ["Si", 0.5, 1.0, 0.3933], ["Si", 0.6667, 0.3333, 0.3933], ["Si", 0.8333, 0.6667, 0.3933], ["Si", 0.8333, 0.1667, 0.3933], ["C", 0.1667, 0.6667, 0.379], ["C", 0.3333, 0.0, 0.379], ["C", 0.1667, 0.1667, 0.379], ["C", 0.3333, 0.5, 0.379], ["C", 0.5, 0.8333, 0.379], ["C", 0.5, 0.3333, 0.379], ["C", 0.6667, 0.6667, 0.379], ["C", 0.8333, 0.0, 0.379], ["C", 0.6667, 0.1667, 0.379], ["C", 0.8333, 0.5, 0.379], ["C", 0.0, 0.8333, 0.379], ["C", 0.0, 0.3333, 0.379], ["H", 0.1667, 0.6667, 0.3547], ["H", 0.3333, 0.0, 0.3547], ["H", 0.1667, 0.1667, 0.3547], ["H", 0.3333, 0.5, 0.3547], ["H", 0.5, 0.8333, 0.3547], ["H", 0.5, 0.3333, 0.3547], ["H", 0.6667, 0.6667, 0.3547], ["H", 0.8333, 0.0, 0.3547], ["H", 0.6667, 0.1667, 0.3547], ["H", 0.8333, 0.5, 0.3547], ["H", 0.0, 0.8333, 0.3547], ["H", 0.0, 0.3333, 0.3547], ["Si", 0.9952, 0.4968, 0.0006], ["Si", 0.163, 0.8289, 0.9989], ["Si", 0.9967, 0.998, 0.9994], ["Si", 0.1632, 0.329, 0.9999], ["Si", 0.3259, 0.6625, 0.9997], ["Si", 0.3254, 0.162, 0.0007], ["Si", 0.4949, 0.4993, 0.0008], ["Si", 0.6588, 0.8306, 0.9998], ["Si", 0.4984, 0.9982, 0.9985], ["Si", 0.6662, 0.331, 0.0007], ["Si", 0.8271, 0.6655, 0.9994], ["Si", 0.8299, 0.1629, 0.9999], ["C", 0.1626, 0.6648, 0.0144], ["C", 0.3306, 0.9973, 0.0129], ["C", 0.163, 0.1641, 0.0148], ["C", 0.3292, 0.498, 0.0144], ["C", 0.4927, 0.8311, 0.0138], ["C", 0.4955, 0.3305, 0.0133], ["C", 0.6611, 0.6645, 0.0145], ["C", 0.8295, 0.9962, 0.014], ["C", 0.663, 0.1633, 0.0141], ["C", 0.8293, 0.4992, 0.0143], ["C", 0.9975, 0.8306, 0.0133], ["C", 0.997, 0.3301, 0.0139], ["Si", 0.1662, 0.6668, 0.0571], ["Si", 0.3329, 0.9992, 0.0567], ["Si", 0.166, 0.1663, 0.0573], ["Si", 0.3328, 0.5, 0.0572], ["Si", 0.4986, 0.8332, 0.0568], ["Si", 0.4991, 0.333, 0.057], ["Si", 0.6658, 0.6664, 0.0571], ["Si", 0.8329, 0.9993, 0.0568], ["Si", 0.6659, 0.1656, 0.057], ["Si", 0.8327, 0.5001, 0.0571], ["Si", 0.9996, 0.8327, 0.0566], ["Si", 0.9996, 0.3326, 0.0569], ["C", 0.1667, 0.5, 0.0713], ["C", 0.3333, 0.8333, 0.0713], ["C", 0.1667, 1.0, 0.0713], ["C", 0.3333, 0.3333, 0.0713], ["C", 0.5, 0.6667, 0.0713], ["C", 0.5, 0.1667, 0.0713], ["C", 0.6667, 0.5, 0.0713], ["C", 0.8333, 0.8333, 0.0713], ["C", 0.6667, 1.0, 0.0713], ["C", 0.8333, 0.3333, 0.0713], ["C", 0.0, 0.6667, 0.0713], ["C", 0.0, 0.1667, 0.0713], ["Si", 0.1667, 0.5, 0.1143], ["Si", 0.3333, 0.8333, 0.1143], ["Si", 0.1667, 1.0, 0.1143], ["Si", 0.3333, 0.3333, 0.1143], ["Si", 0.5, 0.6667, 0.1143], ["Si", 0.5, 0.1667, 0.1143], ["Si", 0.6667, 0.5, 0.1143], ["Si", 0.8333, 0.8333, 0.1143], ["Si", 0.6667, 1.0, 0.1143], ["Si", 0.8333, 0.3333, 0.1143], ["Si", 0.0, 0.6667, 0.1143], ["Si", 0.0, 0.1667, 0.1143], ["C", 0.1667, 0.6667, 0.1286], ["C", 0.3333, 0.0, 0.1286], ["C", 0.1667, 0.1667, 0.1286], ["C", 0.3333, 0.5, 0.1286], ["C", 0.5, 0.8333, 0.1286], ["C", 0.5, 0.3333, 0.1286], ["C", 0.6667, 0.6667, 0.1286], ["C", 0.8333, 0.0, 0.1286], ["C", 0.6667, 0.1667, 0.1286], ["C", 0.8333, 0.5, 0.1286], ["C", 0.0, 0.8333, 0.1286], ["C", 0.0, 0.3333, 0.1286], ["Si", 0.1667, 0.6667, 0.1714], ["Si", 0.3333, 0.0, 0.1714], ["Si", 0.1667, 0.1667, 0.1714], ["Si", 0.3333, 0.5, 0.1714], ["Si", 0.5, 0.8333, 0.1714], ["Si", 0.5, 0.3333, 0.1714], ["Si", 0.6667, 0.6667, 0.1714], ["Si", 0.8333, 0.0, 0.1714], ["Si", 0.6667, 0.1667, 0.1714], ["Si", 0.8333, 0.5, 0.1714], ["Si", 0.0, 0.8333, 0.1714], ["Si", 0.0, 0.3333, 0.1714], ["C", 1.0, 0.5, 0.1855], ["C", 0.1667, 0.8333, 0.1855], ["C", 0.0, 0.0, 0.1855], ["C", 0.1667, 0.3333, 0.1855], ["C", 0.3333, 0.6667, 0.1855], ["C", 0.3333, 0.1667, 0.1855], ["C", 0.5, 0.5, 0.1855], ["C", 0.6667, 0.8333, 0.1855], ["C", 0.5, 1.0, 0.1855], ["C", 0.6667, 0.3333, 0.1855], ["C", 0.8333, 0.6667, 0.1855], ["C", 0.8333, 0.1667, 0.1855], ["Si", 1.0, 0.5, 0.2285], ["Si", 0.1667, 0.8333, 0.2285], ["Si", 0.0, 0.0, 0.2285], ["Si", 0.1667, 0.3333, 0.2285], ["Si", 0.3333, 0.6667, 0.2285], ["Si", 0.3333, 0.1667, 0.2285], ["Si", 0.5, 0.5, 0.2285], ["Si", 0.6667, 0.8333, 0.2285], ["Si", 0.5, 1.0, 0.2285], ["Si", 0.6667, 0.3333, 0.2285], ["Si", 0.8333, 0.6667, 0.2285], ["Si", 0.8333, 0.1667, 0.2285], ["C", 0.1667, 0.6667, 0.2428], ["C", 0.3333, 0.0, 0.2428], ["C", 0.1667, 0.1667, 0.2428], ["C", 0.3333, 0.5, 0.2428], ["C", 0.5, 0.8333, 0.2428], ["C", 0.5, 0.3333, 0.2428], ["C", 0.6667, 0.6667, 0.2428], ["C", 0.8333, 0.0, 0.2428], ["C", 0.6667, 0.1667, 0.2428], ["C", 0.8333, 0.5, 0.2428], ["C", 0.0, 0.8333, 0.2428], ["C", 0.0, 0.3333, 0.2428], ["H", 0.1667, 0.6667, 0.2671], ["H", 0.3333, 0.0, 0.2671], ["H", 0.1667, 0.1667, 0.2671], ["H", 0.3333, 0.5, 0.2671], ["H", 0.5, 0.8333, 0.2671], ["H", 0.5, 0.3333, 0.2671], ["H", 0.6667, 0.6667, 0.2671], ["H", 0.8333, 0.0, 0.2671], ["H", 0.6667, 0.1667, 0.2671], ["H", 0.8333, 0.5, 0.2671], ["H", 0.0, 0.8333, 0.2671], ["H", 0.0, 0.3333, 0.2671], ["O", 0.2931, 0.3209, 0.9003], ["O", 0.0075, 0.8281, 0.8557], ["O", 0.8397, 0.3105, 0.7907], ["Hf", 0.9745, 0.4484, 0.8203], ["Be", 0.2271, 0.562, 0.7634], ["Hf", 0.4845, 0.5541, 0.7401], ["O", 0.2334, 0.0973, 0.8594], ["O", 0.7204, 0.9029, 0.8542], ["Be", 0.3599, 0.9281, 0.8261], ["O", 0.0071, 0.5427, 0.6626], ["O", 0.2646, 0.4258, 0.7549], ["O", 0.4929, 0.0083, 0.7678], ["Be", 0.0862, 0.9792, 0.8743], ["Be", 0.62, 0.3595, 0.7209], ["N", 0.459, 0.1738, 0.9059], ["O", 0.3054, 0.6432, 0.9624], ["O", 0.1249, 0.6128, 0.7475], ["Hf", 0.495, 0.4917, 0.8746], ["Hf", 0.5122, 0.3236, 0.9388], ["O", 0.3161, 0.1546, 0.9618], ["O", 0.9533, 0.7983, 0.7647], ["Hf", 0.6949, 0.0066, 0.9335], ["O", 0.7722, 0.8788, 0.911], ["N", 0.6415, 0.8271, 0.9616], ["Be", 0.578, 0.4312, 0.7816], ["O", 0.7818, 0.3569, 0.7166], ["O", 0.6185, 0.492, 0.911], ["Be", 0.8369, 0.9877, 0.8853], ["Be", 0.4559, 0.2538, 0.8238], ["Be", 0.004, 0.7086, 0.6727], ["O", 0.4915, 0.5169, 0.6553], ["O", 0.0017, 0.009, 0.6592], ["O", 0.9185, 0.6097, 0.8161], ["Hf", 0.0928, 0.6337, 0.9302], ["O", 0.9934, 0.5022, 0.9642], ["O", 0.8166, 0.1534, 0.9632], ["Be", 0.0346, 0.0366, 0.6929], ["Hf", 0.591, 0.8911, 0.756], ["Be", 0.8072, 0.788, 0.7727], ["N", 0.8555, 0.1945, 0.6631], ["O", 0.1621, 0.5066, 0.7985], ["O", 0.5837, 0.3153, 0.7995], ["Be", 0.4669, 0.3919, 0.679], ["Hf", 0.9885, 0.5066, 0.7118], ["Be", 0.2984, 0.1632, 0.8916], ["O", 0.8053, 0.818, 0.8084], ["O", 0.1749, 0.8276, 0.9607], ["N", 0.3459, 0.2068, 0.6639], ["O", 0.3158, 0.2695, 0.8132], ["Hf", 0.6797, 0.6975, 0.9347], ["N", 0.3996, 0.7092, 0.7628], ["O", 0.1966, 0.9381, 0.7295], ["O", 0.4714, 0.628, 0.906], ["Hf", 0.3194, 0.4522, 0.8044], ["Hf", 0.7367, 0.8504, 0.6982], ["O", 0.5186, 0.5371, 0.7898], ["O", 0.3706, 0.8568, 0.7107], ["Be", 0.5903, 0.9491, 0.8587], ["O", 0.9334, 0.9051, 0.7122], ["O", 0.6611, 0.3253, 0.9635], ["O", 0.0531, 0.0458, 0.8113], ["O", 0.6916, 0.0002, 0.7157], ["Hf", 0.2813, 0.8309, 0.7535], ["Hf", 0.6041, 0.2061, 0.8692], ["O", 0.5019, 0.999, 0.9598], ["Be", 0.0194, 0.2871, 0.6769], ["Hf", 0.638, 0.1584, 0.7978], ["Hf", 0.2995, 0.491, 0.9346], ["Be", 0.2368, 0.262, 0.6783], ["O", 0.9838, 0.6916, 0.7077], ["O", 0.1404, 0.1817, 0.7064], ["O", 0.5296, 0.6907, 0.7038], ["O", 0.6921, 0.1082, 0.8395], ["O", 0.3587, 0.6808, 0.6607], ["O", 0.7999, 0.3878, 0.8596], ["Hf", 0.2831, 0.6681, 0.8717], ["Hf", 0.3371, 0.0326, 0.6926], ["O", 0.5794, 0.4308, 0.748], ["Hf", 0.0566, 0.2749, 0.8852], ["O", 0.8108, 0.67, 0.9627], ["O", 0.1574, 0.8456, 0.6607], ["O", 0.8364, 0.6553, 0.6581], ["O", 0.3583, 0.531, 0.8478], ["Be", 0.0133, 0.8309, 0.7293], ["O", 0.5862, 0.0164, 0.8932], ["O", 0.3523, 0.4269, 0.701], ["O", 0.1732, 0.0219, 0.9125], ["O", 0.4581, 0.0987, 0.8305], ["O", 0.6906, 0.7658, 0.7488], ["O", 0.0132, 0.0087, 0.963], ["O", 0.6907, 0.345, 0.6575], ["O", 0.4885, 0.4953, 0.9619], ["Be", 0.1472, 0.0639, 0.9448], ["O", 0.0706, 0.375, 0.7078], ["O", 0.4232, 0.8457, 0.8451], ["O", 0.6979, 0.6363, 0.8579], ["O", 0.1594, 0.3278, 0.6573], ["O", 0.5148, 0.1831, 0.7123], ["O", 0.6825, 0.8445, 0.6565], ["Be", 0.4156, 0.8323, 0.6789], ["O", 0.1764, 0.3289, 0.963], ["Hf", 0.6836, 0.1658, 0.6887], ["Be", 0.7286, 0.7701, 0.8395], ["Be", 0.726, 0.4964, 0.6716], ["Hf", 0.8825, 0.6108, 0.865], ["O", 0.9377, 0.634, 0.9074], ["Be", 0.1916, 0.3399, 0.7212], ["Hf", 0.0245, 0.8283, 0.8083], ["O", 0.7352, 0.0159, 0.7881], ["O", 0.0058, 0.2798, 0.8411], ["O", 0.8663, 0.1489, 0.9024], ["O", 0.5142, 0.3332, 0.8556], ["O", 0.0919, 0.6034, 0.8547], ["O", 0.9875, 0.0548, 0.8704], ["Be", 0.4224, 0.5842, 0.6782], ["Be", 0.1958, 0.1357, 0.8291], ["N", 0.2744, 0.7905, 0.905], ["Hf", 0.8724, 0.0547, 0.8239], ["Hf", 0.3414, 0.9695, 0.9279], ["O", 0.6159, 0.4641, 0.6957], ["N", 0.4945, 0.0007, 0.6633], ["O", 0.2311, 0.8677, 0.8009], ["N", 0.145, 0.4812, 0.9058]]}, "structure_after_r2scan": {"lattice_angstrom": [[9.228, 5.328, 0.0], [-9.228, 5.328, 0.0], [0.0, 0.0, 44.074]], "sites_fractional": [["Si", 0.0043, 0.5089, 0.6242], ["Si", 0.1695, 0.841, 0.6229], ["Si", 0.0013, 0.0041, 0.6229], ["Si", 0.1672, 0.334, 0.6201], ["Si", 0.3399, 0.6707, 0.6224], ["Si", 0.3392, 0.1779, 0.6243], ["Si", 0.5023, 0.5054, 0.6186], ["Si", 0.6724, 0.8399, 0.6199], ["Si", 0.502, 0.003, 0.6233], ["Si", 0.6728, 0.3353, 0.6204], ["Si", 0.8345, 0.6683, 0.6205], ["Si", 0.84, 0.1736, 0.6237], ["C", 0.172, 0.6731, 0.6095], ["C", 0.3362, 0.0069, 0.6093], ["C", 0.1695, 0.1685, 0.6076], ["C", 0.3333, 0.5029, 0.6068], ["C", 0.5026, 0.8371, 0.6076], ["C", 0.5053, 0.3381, 0.6073], ["C", 0.6705, 0.6714, 0.6065], ["C", 0.8384, 0.0071, 0.6075], ["C", 0.6695, 0.1673, 0.6081], ["C", 0.8383, 0.5038, 0.6071], ["C", 0.0015, 0.8366, 0.6082], ["C", 0.0032, 0.3415, 0.6084], ["Si", 0.1675, 0.6674, 0.5655], ["Si", 0.3336, 0.0015, 0.5656], ["Si", 0.1671, 0.1662, 0.5649], ["Si", 0.3326, 0.5006, 0.5642], ["Si", 0.5001, 0.8342, 0.5648], ["Si", 0.5004, 0.3332, 0.5646], ["Si", 0.6678, 0.6675, 0.564], ["Si", 0.8346, 0.0019, 0.5648], ["Si", 0.667, 0.1659, 0.5651], ["Si", 0.8347, 0.5005, 0.5645], ["Si", 0.0003, 0.8341, 0.565], ["Si", 1.0, 0.335, 0.5651], ["C", 0.1667, 0.5, 0.5505], ["C", 0.3333, 0.8333, 0.5505], ["C", 0.1667, 1.0, 0.5505], ["C", 0.3333, 0.3333, 0.5505], ["C", 0.5, 0.6667, 0.5505], ["C", 0.5, 0.1667, 0.5505], ["C", 0.6667, 0.5, 0.5505], ["C", 0.8333, 0.8333, 0.5505], ["C", 0.6667, 1.0, 0.5505], ["C", 0.8333, 0.3333, 0.5505], ["C", 0.0, 0.6667, 0.5505], ["C", 0.0, 0.1667, 0.5505], ["Si", 0.1667, 0.5, 0.5075], ["Si", 0.3333, 0.8333, 0.5075], ["Si", 0.1667, 1.0, 0.5075], ["Si", 0.3333, 0.3333, 0.5075], ["Si", 0.5, 0.6667, 0.5075], ["Si", 0.5, 0.1667, 0.5075], ["Si", 0.6667, 0.5, 0.5075], ["Si", 0.8333, 0.8333, 0.5075], ["Si", 0.6667, 1.0, 0.5075], ["Si", 0.8333, 0.3333, 0.5075], ["Si", 0.0, 0.6667, 0.5075], ["Si", 0.0, 0.1667, 0.5075], ["C", 0.1667, 0.6667, 0.4932], ["C", 0.3333, 0.0, 0.4932], ["C", 0.1667, 0.1667, 0.4932], ["C", 0.3333, 0.5, 0.4932], ["C", 0.5, 0.8333, 0.4932], ["C", 0.5, 0.3333, 0.4932], ["C", 0.6667, 0.6667, 0.4932], ["C", 0.8333, 0.0, 0.4932], ["C", 0.6667, 0.1667, 0.4932], ["C", 0.8333, 0.5, 0.4932], ["C", 0.0, 0.8333, 0.4932], ["C", 0.0, 0.3333, 0.4932], ["Si", 0.1667, 0.6667, 0.4504], ["Si", 0.3333, 0.0, 0.4504], ["Si", 0.1667, 0.1667, 0.4504], ["Si", 0.3333, 0.5, 0.4504], ["Si", 0.5, 0.8333, 0.4504], ["Si", 0.5, 0.3333, 0.4504], ["Si", 0.6667, 0.6667, 0.4504], ["Si", 0.8333, 0.0, 0.4504], ["Si", 0.6667, 0.1667, 0.4504], ["Si", 0.8333, 0.5, 0.4504], ["Si", 0.0, 0.8333, 0.4504], ["Si", 0.0, 0.3333, 0.4504], ["C", 1.0, 0.5, 0.4362], ["C", 0.1667, 0.8333, 0.4362], ["C", 0.0, 0.0, 0.4362], ["C", 0.1667, 0.3333, 0.4362], ["C", 0.3333, 0.6667, 0.4362], ["C", 0.3333, 0.1667, 0.4362], ["C", 0.5, 0.5, 0.4362], ["C", 0.6667, 0.8333, 0.4362], ["C", 0.5, 1.0, 0.4362], ["C", 0.6667, 0.3333, 0.4362], ["C", 0.8333, 0.6667, 0.4362], ["C", 0.8333, 0.1667, 0.4362], ["Si", 1.0, 0.5, 0.3933], ["Si", 0.1667, 0.8333, 0.3933], ["Si", 0.0, 0.0, 0.3933], ["Si", 0.1667, 0.3333, 0.3933], ["Si", 0.3333, 0.6667, 0.3933], ["Si", 0.3333, 0.1667, 0.3933], ["Si", 0.5, 0.5, 0.3933], ["Si", 0.6667, 0.8333, 0.3933], ["Si", 0.5, 1.0, 0.3933], ["Si", 0.6667, 0.3333, 0.3933], ["Si", 0.8333, 0.6667, 0.3933], ["Si", 0.8333, 0.1667, 0.3933], ["C", 0.1667, 0.6667, 0.379], ["C", 0.3333, 0.0, 0.379], ["C", 0.1667, 0.1667, 0.379], ["C", 0.3333, 0.5, 0.379], ["C", 0.5, 0.8333, 0.379], ["C", 0.5, 0.3333, 0.379], ["C", 0.6667, 0.6667, 0.379], ["C", 0.8333, 0.0, 0.379], ["C", 0.6667, 0.1667, 0.379], ["C", 0.8333, 0.5, 0.379], ["C", 0.0, 0.8333, 0.379], ["C", 0.0, 0.3333, 0.379], ["H", 0.1667, 0.6667, 0.3547], ["H", 0.3333, 0.0, 0.3547], ["H", 0.1667, 0.1667, 0.3547], ["H", 0.3333, 0.5, 0.3547], ["H", 0.5, 0.8333, 0.3547], ["H", 0.5, 0.3333, 0.3547], ["H", 0.6667, 0.6667, 0.3547], ["H", 0.8333, 0.0, 0.3547], ["H", 0.6667, 0.1667, 0.3547], ["H", 0.8333, 0.5, 0.3547], ["H", 0.0, 0.8333, 0.3547], ["H", 0.0, 0.3333, 0.3547], ["Si", 0.9951, 0.4944, 0.0008], ["Si", 0.1637, 0.8263, 0.9988], ["Si", 0.9975, 0.996, 0.9993], ["Si", 0.1636, 0.3268, 0.0001], ["Si", 0.3258, 0.6596, 0.9998], ["Si", 0.3254, 0.1592, 0.0007], ["Si", 0.4956, 0.4969, 0.0009], ["Si", 0.6595, 0.8279, 0.9996], ["Si", 0.4992, 0.9957, 0.9986], ["Si", 0.6664, 0.3287, 0.0008], ["Si", 0.8288, 0.6633, 0.9999], ["Si", 0.8299, 0.1606, 0.9998], ["C", 0.1627, 0.6624, 0.0144], ["C", 0.3311, 0.9951, 0.0129], ["C", 0.1631, 0.1619, 0.0149], ["C", 0.3299, 0.496, 0.0144], ["C", 0.4934, 0.8286, 0.0137], ["C", 0.4957, 0.3282, 0.0133], ["C", 0.6621, 0.6624, 0.0145], ["C", 0.8302, 0.9944, 0.0139], ["C", 0.6636, 0.1616, 0.0142], ["C", 0.8295, 0.4968, 0.0144], ["C", 0.9984, 0.829, 0.0133], ["C", 0.9971, 0.3279, 0.0138], ["Si", 0.1661, 0.6664, 0.0571], ["Si", 0.333, 0.9987, 0.0567], ["Si", 0.1659, 0.1658, 0.0573], ["Si", 0.3329, 0.4996, 0.0572], ["Si", 0.4986, 0.8327, 0.0567], ["Si", 0.499, 0.3325, 0.057], ["Si", 0.6658, 0.6661, 0.0571], ["Si", 0.833, 0.9989, 0.0567], ["Si", 0.666, 0.1653, 0.057], ["Si", 0.8327, 0.4997, 0.0571], ["Si", 0.9998, 0.8324, 0.0566], ["Si", 0.9995, 0.332, 0.0569], ["C", 0.1667, 0.5, 0.0713], ["C", 0.3333, 0.8333, 0.0713], ["C", 0.1667, 1.0, 0.0713], ["C", 0.3333, 0.3333, 0.0713], ["C", 0.5, 0.6667, 0.0713], ["C", 0.5, 0.1667, 0.0713], ["C", 0.6667, 0.5, 0.0713], ["C", 0.8333, 0.8333, 0.0713], ["C", 0.6667, 1.0, 0.0713], ["C", 0.8333, 0.3333, 0.0713], ["C", 0.0, 0.6667, 0.0713], ["C", 0.0, 0.1667, 0.0713], ["Si", 0.1667, 0.5, 0.1143], ["Si", 0.3333, 0.8333, 0.1143], ["Si", 0.1667, 1.0, 0.1143], ["Si", 0.3333, 0.3333, 0.1143], ["Si", 0.5, 0.6667, 0.1143], ["Si", 0.5, 0.1667, 0.1143], ["Si", 0.6667, 0.5, 0.1143], ["Si", 0.8333, 0.8333, 0.1143], ["Si", 0.6667, 1.0, 0.1143], ["Si", 0.8333, 0.3333, 0.1143], ["Si", 0.0, 0.6667, 0.1143], ["Si", 0.0, 0.1667, 0.1143], ["C", 0.1667, 0.6667, 0.1286], ["C", 0.3333, 0.0, 0.1286], ["C", 0.1667, 0.1667, 0.1286], ["C", 0.3333, 0.5, 0.1286], ["C", 0.5, 0.8333, 0.1286], ["C", 0.5, 0.3333, 0.1286], ["C", 0.6667, 0.6667, 0.1286], ["C", 0.8333, 0.0, 0.1286], ["C", 0.6667, 0.1667, 0.1286], ["C", 0.8333, 0.5, 0.1286], ["C", 0.0, 0.8333, 0.1286], ["C", 0.0, 0.3333, 0.1286], ["Si", 0.1667, 0.6667, 0.1714], ["Si", 0.3333, 0.0, 0.1714], ["Si", 0.1667, 0.1667, 0.1714], ["Si", 0.3333, 0.5, 0.1714], ["Si", 0.5, 0.8333, 0.1714], ["Si", 0.5, 0.3333, 0.1714], ["Si", 0.6667, 0.6667, 0.1714], ["Si", 0.8333, 0.0, 0.1714], ["Si", 0.6667, 0.1667, 0.1714], ["Si", 0.8333, 0.5, 0.1714], ["Si", 0.0, 0.8333, 0.1714], ["Si", 0.0, 0.3333, 0.1714], ["C", 1.0, 0.5, 0.1855], ["C", 0.1667, 0.8333, 0.1855], ["C", 0.0, 0.0, 0.1855], ["C", 0.1667, 0.3333, 0.1855], ["C", 0.3333, 0.6667, 0.1855], ["C", 0.3333, 0.1667, 0.1855], ["C", 0.5, 0.5, 0.1855], ["C", 0.6667, 0.8333, 0.1855], ["C", 0.5, 1.0, 0.1855], ["C", 0.6667, 0.3333, 0.1855], ["C", 0.8333, 0.6667, 0.1855], ["C", 0.8333, 0.1667, 0.1855], ["Si", 1.0, 0.5, 0.2285], ["Si", 0.1667, 0.8333, 0.2285], ["Si", 0.0, 0.0, 0.2285], ["Si", 0.1667, 0.3333, 0.2285], ["Si", 0.3333, 0.6667, 0.2285], ["Si", 0.3333, 0.1667, 0.2285], ["Si", 0.5, 0.5, 0.2285], ["Si", 0.6667, 0.8333, 0.2285], ["Si", 0.5, 1.0, 0.2285], ["Si", 0.6667, 0.3333, 0.2285], ["Si", 0.8333, 0.6667, 0.2285], ["Si", 0.8333, 0.1667, 0.2285], ["C", 0.1667, 0.6667, 0.2428], ["C", 0.3333, 0.0, 0.2428], ["C", 0.1667, 0.1667, 0.2428], ["C", 0.3333, 0.5, 0.2428], ["C", 0.5, 0.8333, 0.2428], ["C", 0.5, 0.3333, 0.2428], ["C", 0.6667, 0.6667, 0.2428], ["C", 0.8333, 0.0, 0.2428], ["C", 0.6667, 0.1667, 0.2428], ["C", 0.8333, 0.5, 0.2428], ["C", 0.0, 0.8333, 0.2428], ["C", 0.0, 0.3333, 0.2428], ["H", 0.1667, 0.6667, 0.2671], ["H", 0.3333, 0.0, 0.2671], ["H", 0.1667, 0.1667, 0.2671], ["H", 0.3333, 0.5, 0.2671], ["H", 0.5, 0.8333, 0.2671], ["H", 0.5, 0.3333, 0.2671], ["H", 0.6667, 0.6667, 0.2671], ["H", 0.8333, 0.0, 0.2671], ["H", 0.6667, 0.1667, 0.2671], ["H", 0.8333, 0.5, 0.2671], ["H", 0.0, 0.8333, 0.2671], ["H", 0.0, 0.3333, 0.2671], ["O", 0.2945, 0.3088, 0.9009], ["O", 0.0166, 0.8162, 0.8555], ["O", 0.8486, 0.2957, 0.7914], ["Hf", 0.987, 0.4379, 0.8201], ["Be", 0.2348, 0.5514, 0.7628], ["Hf", 0.4901, 0.5432, 0.7394], ["O", 0.239, 0.0882, 0.8595], ["O", 0.727, 0.8912, 0.8539], ["Be", 0.3678, 0.9153, 0.8259], ["O", 0.0076, 0.5378, 0.6625], ["O", 0.269, 0.414, 0.7541], ["O", 0.5021, 0.9958, 0.7675], ["Be", 0.0917, 0.9679, 0.8739], ["Be", 0.6198, 0.347, 0.7208], ["N", 0.4634, 0.1654, 0.9062], ["O", 0.305, 0.6376, 0.9624], ["O", 0.1335, 0.6032, 0.7465], ["Hf", 0.5011, 0.4824, 0.8741], ["Hf", 0.5092, 0.3147, 0.939], ["O", 0.3159, 0.1492, 0.9618], ["O", 0.9607, 0.7857, 0.7646], ["Hf", 0.6992, 0.9993, 0.9335], ["O", 0.7744, 0.8672, 0.9107], ["N", 0.6443, 0.8205, 0.9613], ["Be", 0.5803, 0.4166, 0.7818], ["O", 0.7823, 0.3467, 0.7167], ["O", 0.6158, 0.4858, 0.9117], ["Be", 0.8438, 0.9786, 0.8857], ["Be", 0.4626, 0.2412, 0.8237], ["Be", 0.0057, 0.6995, 0.6728], ["O", 0.4954, 0.5113, 0.6553], ["O", 0.9946, 0.002, 0.6597], ["O", 0.9299, 0.5978, 0.816], ["Hf", 0.0935, 0.6234, 0.9301], ["O", 0.9927, 0.4976, 0.9644], ["O", 0.8158, 0.1478, 0.9631], ["Be", 0.038, 0.0303, 0.6933], ["Hf", 0.6013, 0.8798, 0.7557], ["Be", 0.8143, 0.7744, 0.7727], ["N", 0.8555, 0.1921, 0.6626], ["O", 0.1695, 0.4956, 0.7974], ["O", 0.5932, 0.3051, 0.8], ["Be", 0.469, 0.3847, 0.6786], ["Hf", 0.99, 0.4965, 0.7119], ["Be", 0.3023, 0.1536, 0.8919], ["O", 0.8122, 0.8035, 0.8083], ["O", 0.1773, 0.8234, 0.9607], ["N", 0.3483, 0.2023, 0.6637], ["O", 0.3232, 0.255, 0.8122], ["Hf", 0.686, 0.6905, 0.9352], ["N", 0.4079, 0.6978, 0.7616], ["O", 0.2017, 0.9258, 0.7293], ["O", 0.4648, 0.6195, 0.9038], ["Hf", 0.3243, 0.4373, 0.8038], ["Hf", 0.7443, 0.8396, 0.697], ["O", 0.5237, 0.5255, 0.7897], ["O", 0.378, 0.8508, 0.7102], ["Be", 0.5983, 0.9386, 0.8585], ["O", 0.9409, 0.898, 0.7126], ["O", 0.6601, 0.3223, 0.9636], ["O", 0.0599, 0.0332, 0.8115], ["O", 0.6989, 0.9898, 0.7147], ["Hf", 0.2908, 0.8204, 0.7528], ["Hf", 0.6077, 0.1939, 0.8693], ["O", 0.5037, 0.9938, 0.9601], ["Be", 0.0188, 0.2809, 0.6765], ["Hf", 0.6454, 0.1465, 0.7979], ["Hf", 0.3034, 0.4867, 0.9352], ["Be", 0.2392, 0.257, 0.6782], ["O", 0.9854, 0.6813, 0.7078], ["O", 0.147, 0.174, 0.7066], ["O", 0.5373, 0.6831, 0.7035], ["O", 0.6984, 0.0965, 0.8395], ["O", 0.362, 0.6751, 0.6606], ["O", 0.8022, 0.3751, 0.8602], ["Hf", 0.2944, 0.6581, 0.8727], ["Hf", 0.3378, 0.0238, 0.692], ["O", 0.5751, 0.4107, 0.7482], ["Hf", 0.0653, 0.2646, 0.8859], ["O", 0.8157, 0.6655, 0.963], ["O", 0.1573, 0.8407, 0.6608], ["O", 0.8354, 0.6517, 0.6587], ["O", 0.3602, 0.5133, 0.8471], ["Be", 0.0197, 0.822, 0.7295], ["O", 0.5912, 0.0053, 0.8928], ["O", 0.3534, 0.4214, 0.7002], ["O", 0.1765, 0.0122, 0.9126], ["O", 0.4639, 0.0861, 0.8305], ["O", 0.6988, 0.7528, 0.7484], ["O", 0.0149, 0.0041, 0.9627], ["O", 0.69, 0.3414, 0.6575], ["O", 0.4909, 0.4927, 0.962], ["Be", 0.1496, 0.0543, 0.9448], ["O", 0.0703, 0.3635, 0.7077], ["O", 0.4319, 0.8338, 0.8449], ["O", 0.7041, 0.6241, 0.8576], ["O", 0.1587, 0.3204, 0.6573], ["O", 0.5146, 0.1735, 0.7119], ["O", 0.6796, 0.8406, 0.6565], ["Be", 0.4229, 0.8279, 0.6784], ["O", 0.1787, 0.3258, 0.9633], ["Hf", 0.6853, 0.1547, 0.6891], ["Be", 0.7351, 0.7582, 0.8392], ["Be", 0.7263, 0.4912, 0.672], ["Hf", 0.8891, 0.5978, 0.8646], ["O", 0.9375, 0.6217, 0.9072], ["Be", 0.1947, 0.3318, 0.721], ["Hf", 0.0335, 0.8161, 0.8082], ["O", 0.7432, 0.0031, 0.7882], ["O", 0.0151, 0.2687, 0.8413], ["O", 0.8741, 0.1369, 0.9026], ["O", 0.517, 0.3213, 0.8556], ["O", 0.1004, 0.5877, 0.8552], ["O", 0.9925, 0.0421, 0.8701], ["Be", 0.4272, 0.5796, 0.6779], ["Be", 0.2031, 0.1244, 0.8288], ["N", 0.2773, 0.7802, 0.9052], ["Hf", 0.8804, 0.0441, 0.8242], ["Hf", 0.3429, 0.9589, 0.9281], ["O", 0.6163, 0.4571, 0.6965], ["N", 0.4961, 0.9954, 0.6629], ["O", 0.2399, 0.8561, 0.8009], ["N", 0.146, 0.4709, 0.9063]]}, "definitions": "The barrier for holes is the channel's valence edge less the insulator's, and that for electrons is the insulator's conduction edge less the channel's. By our own rule, the glass's valence edge passes over one filled level for every 20 anions, which in oxides usually puts it 0.2 to 0.7 eV under the highest, and with nitrogen can put it further. Its conduction edge passes over up to as many empty levels that are spread over fewer than ten atoms.", "run_times": ["r²SCAN and HSE06 on the channel's crystal (8 atoms): 8 s on 16 vCPUs (Intel Xeon).", "melt, quench and vibrations of the glass with PET-MAD, 6 runs (117 atoms): 2,008 to 2,180 s each on 4 vCPUs (AMD EPYC, Intel Xeon).", "r²SCAN relaxation of the glass in the DFT code, 6 runs (117 atoms): 238 to 533 s each on 16 vCPUs (Intel Xeon).", "levels of the glass in the DFT code, once with HSE06 and twice with dielectric-dependent PBE0, 6 runs (117 atoms): 568 to 757 s each on 16 vCPUs (Intel Xeon).", "melt and quench of the insulator on the channel with PET-MAD, 10 runs (291 atoms): 993 to 1,577 s each on 16 vCPUs (AMD EPYC).", "r²SCAN relaxation of the stack in the DFT code, 10 runs (387 atoms): 249 to 673 s each on 16 vCPUs (Intel Xeon)."]}